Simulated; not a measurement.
{"formula": "Sr3Ni4Ge4", "space_group": "I-43m", "property": "orbital make-up of the electronic states", "method": {"name": "r²SCAN, with Löwdin's projections of the states", "program": "our DFT code", "known_error": "In our tests on 61 crystals, our DFT code and VASP agreed within 0.05 eV on a centre and 1 point on a share nine times in ten, but another choice of orbitals often changes a share by 10 to 60% of itself, and typically moves a centre by 0.1 eV, or by 0.3 for an early metal's d and 0.7 for a metal's p."}, "notes": ["Our DFT code projects the states on free atoms' orbitals, made orthogonal by Löwdin's method, and our own script averages over energy, so counts and shares are approximate.", "A shell's centre is the mean energy of the middle 80% of its filled states, over all its element's atoms, and its marks are the means around their 10% and 90% points. Its count includes its share of the bonds, so a formally empty shell has one too.", "Energies are from the Fermi level, and states are counted down to −12 eV, or −17 for Ge 4s and Ge 4p. A shell may have gaps between its marks, so its centre is a mean and needn't be a level. Weight in a distant band can pull a mark far out, and the centre too.", "Densities of states are of both spins, and are converged to about 5%, except beside narrow peaks and in dips. Those at the Fermi level are averaged over about 0.1 eV, so beside a steep edge they take in its tail.", "The rest of the states lies in shells that aren't named, such as most elements' outer s, or in no orbital, as between the atoms. Most metals' empty p shells aren't projected on, so their neighbours' counts and shares take in part of that weight.", "The empty d shell of Sr is projected on for the shares, and not for the counts.", "The d shell of Sr is wide enough to take in part of the neighbours' states, so its weight at the Fermi level can be too high."], "caution": "The crystal's structure or ground state is in some doubt; see the notes after the results.", "values": {"filled_shells": {"Ni 3d": {"electrons_per_atom": 8.9, "centre_eV": -2.24, "lower_mark_eV": -3.5, "upper_mark_eV": -1.1}, "Ge 4s": {"electrons_per_atom": 1.6, "centre_eV": -8.9, "lower_mark_eV": -9.9, "upper_mark_eV": -5.4}, "Ge 4p": {"electrons_per_atom": 3.5, "centre_eV": -2.83, "lower_mark_eV": -4.7, "upper_mark_eV": -0.7}}, "states_at_the_fermi_level_per_eV_per_atom": 0.39, "mean_states_per_eV_per_atom_in_ranges_from_the_fermi_level": {"−1.5 to 0 eV": 0.63, "−0.3 to 0 eV": 0.27, "0 to 0.3 eV": 0.69, "0 to 1.5 eV": 0.49}, "shares_at_the_fermi_level_percent": {"Ni 3d": 44, "Ge 4p": 32, "Sr 4d": 19, "Ge 4s": 2, "the rest": 4}, "states_at_the_fermi_level_per_eV_per_atom_of_its_element": {"Sr 4d": 0.27, "Ni 3d": 0.46, "Ge 4s": 0.017, "Ge 4p": 0.34}}, "structure": {"cell": {"a": 7.488}, "sites": [["Sr", "6b", 0, 0.5, 0.5], ["Ni", "8c", 0.1274, 0.1274, 0.1274], ["Ge", "8c", 0.3108, 0.3108, 0.3108]], "relaxed_in": "r²SCAN", "starting_structure": "a calculated one from the Alexandria database"}, "ground_state": {"method": "r²SCAN", "program": "our DFT code", "energy_above_hull_meV_per_atom": 49, "magnetic_order": "ferromagnetic"}, "notes_on_the_results": {"notes": ["Within 1.5 eV of the Fermi level the density of states, per eV and atom and averaged over about 0.1 eV, is highest (1.11) at the lower end of that range. Within 1.5 eV of the Fermi level it is lowest (0.27) at −0.15 eV.", "The remaining notes are on the crystal's structure and ground state.", "DFT often gives a metal weak moments that the real one lacks, so this one's may not be real."]}, "run_times": {"this_property": ["Our DFT code, r²SCAN single point with density of states, 2 runs (11 atoms, 7×7×7 k-mesh, 13×13×13 k-mesh for the density of states, spin-polarised): 77 s to 1.9 min each on 16 vCPUs (Intel Xeon).", "Of these, the runs added for the analysis of the shells (methods run: r²SCAN) used 21 vCPU-minutes.", "Of these, the runs added for the analysis of the Fermi level (methods run: r²SCAN) used 31 vCPU-minutes.", "A calculation may also rest on runs that weren't added for it."]}}